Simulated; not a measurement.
{"formula": "Sr2CeTa2N6", "space_group": "I4/mmm", "property": "orbital make-up of the electronic states", "method": {"name": "r²SCAN, with Löwdin's projections of the states", "program": "our DFT code", "known_error": "In our tests on 61 crystals, our DFT code and VASP agreed within 0.05 eV on a centre and 1 point on a share nine times in ten, but another choice of orbitals often changes a share by 10 to 60% of itself, and typically moves a centre by 0.1 eV, or by 0.3 for an early metal's d and 0.7 for a metal's p."}, "notes": ["Our DFT code projects the states on free atoms' orbitals, made orthogonal by Löwdin's method, and our own script averages over energy, so counts and shares are approximate.", "A shell's centre is the mean energy of the middle 80% of its filled states, over all its element's atoms, and its marks are the means around their 10% and 90% points. Its count includes its share of the bonds, so a formally empty shell has one too.", "What a shell has below the lowest energy that is counted, as in the 2s bands of N, O and F, is left out, so its count can be short.", "Energies are from the valence-band top, and states are counted down to −12 eV. A shell may have gaps between its marks, so its centre is a mean and needn't be a level. Weight in a distant band can pull a mark far out, and the centre too.", "The shares of the highest filled and the lowest empty state are means over any states that are degenerate with them. Those within 0.3 eV can differ, since a flatter band nearby can outweigh that state.", "The rest of the states lies in shells that aren't named, such as most elements' outer s, or in no orbital, as between the atoms. Most metals' empty p shells aren't projected on, so their neighbours' counts and shares take in part of that weight.", "The empty d shell of Sr is projected on for the shares, and not for the counts.", "The d shells of Sr and Ce are wide enough to take in part of the neighbours' states, so their weight in the filled states can be too high.", "These states are calculated without spin–orbit coupling, which would split Ce 4f and Ta 5d.", "The remaining notes are on the crystal's structure and ground state.", "The gap in r²SCAN is typically 20 to 30% too narrow, by our tests."], "structure": {"cell": {"a": 3.981, "c": 20.696}, "sites": [["Sr", "4e", 0, 0, 0.1866], ["Ce", "2a", 0, 0, 0], ["Ta", "4e", 0, 0, 0.4022], ["N", "4e", 0, 0, 0.3115], ["N", "8g", 0, 0.5, 0.0718]], "relaxed_in": "r²SCAN", "starting_structure": "a calculated one, made by putting other elements into a structure from the Materials Project or the Crystallography Open Database and relaxing it with the learned potential PET-OMat"}, "values": {"filled_shells": {"Ce 5d": {"electrons_per_atom": 1.5, "centre_eV": -3.12, "lower_mark_eV": -4.6, "upper_mark_eV": -1.1}, "Ce 4f": {"electrons_per_atom": 1.0, "centre_eV": -1.18, "lower_mark_eV": -2.9, "upper_mark_eV": -0.4}, "Ta 5d": {"electrons_per_atom": 2.8, "centre_eV": -3.33, "lower_mark_eV": -4.5, "upper_mark_eV": -1.8}, "N 2p": {"electrons_per_atom": 4.2, "centre_eV": -2.34, "lower_mark_eV": -4.2, "upper_mark_eV": -0.7}}, "shares_within_0.3_eV_of_the_valence_band_top_percent": {"N 2p": 82, "Ce 4f": 9, "Ce 5d": 4, "Ta 5d": 1, "Sr 4d": 1, "the rest": 3}, "shares_within_0.3_eV_of_the_conduction_band_bottom_percent": {"Ce 4f": 84, "Ta 5d": 7, "N 2p": 4, "Ce 5d": 3, "Sr 4d": 1, "the rest": 2}, "shares_of_the_highest_filled_state_percent": {"N 2p": 83, "Ce 4f": 11, "Ce 5d": 2, "the rest": 3}, "shares_of_the_lowest_empty_state_percent": {"Ce 4f": 88, "Ta 5d": 6, "N 2p": 3, "Sr 4d": 1, "the rest": 3}}, "ground_state": {"method": "r²SCAN", "program": "our DFT code", "energy_above_hull_meV_per_atom": 0, "magnetic_order": "none"}, "run_times": {"this_property": ["Our DFT code, r²SCAN single point with density of states, 2 runs (11 atoms, 7×7×7 k-mesh, 14×14×14 k-mesh for the density of states): 21 to 30 s each on 16 vCPUs (Intel Xeon).", "Of these, the runs added for the analysis of the shells (methods run: r²SCAN) used 5.6 vCPU-minutes.", "Of these, the runs added for the analysis of the band edges (methods run: r²SCAN) used 8.0 vCPU-minutes.", "A calculation may also rest on runs that weren't added for it."]}}